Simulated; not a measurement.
{"formula": "Cd3AsCl3", "space_group": "Pnma", "property": "Bader charges", "method": {"name": "r²SCAN+rVV10, with Bader's analysis of the density", "program": "our DFT code", "known_error": "In our tests on over 100 crystals, our DFT code's and VASP's mean charges of an element differed by 0.01 e in the median, and by about 0.3 e at most, in perchlorates, where our DFT code's match a calculation with all the electrons."}, "notes": ["Sites are numbered by element in the order of the structure's list, and are given only where an element's atoms differ by 0.05 e or more.", "A Bader charge is not an oxidation state: in a salt it's usually smaller, and in an alloy it also counts how the atoms share the space.", "Our own script averages the atoms' charges, and gives any maximum of the density on a bond between two like atoms of a non-metal or metalloid to those atoms.", "The remaining notes are on the crystal's structure and ground state.", "The gap in r²SCAN+rVV10 is typically 20 to 30% too narrow, by our tests."], "values": {"mean_charges_e": {"Cd": 0.88, "As": -0.64, "Cl": -0.67}, "charges_of_unlike_sites_e": {"Cd1": 0.73, "Cd2": 0.92, "Cd3": 0.98}, "mean_basin_volumes_Å3": {"Cd": 21.2, "As": 29.9, "Cl": 30.5}}, "structure": {"cell": {"a": 13.183, "b": 8.056, "c": 7.042}, "sites": [["Cd", "4a", 0, 0, 0], ["Cd", "4c", 0.0874, 0.25, 0.5066], ["Cd", "4c", 0.26, 0.25, 0.0053], ["As", "4c", 0.0829, 0.25, 0.1496], ["Cl", "4c", 0.4167, 0.25, 0.8009], ["Cl", "8d", 0.1692, 0.0186, 0.7035]], "relaxed_in": "r²SCAN+rVV10", "starting_structure": "a measured one from the Crystallography Open Database"}, "ground_state": {"method": "r²SCAN+rVV10", "program": "our DFT code", "energy_above_hull_meV_per_atom": 11, "magnetic_order": "none"}, "run_times": {"this_property": ["Our DFT code, r²SCAN+rVV10 single point with Bader charges (28 atoms, 72 k-points): 33 s on 16 vCPUs (AMD EPYC)."]}}